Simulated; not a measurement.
{"formula": "Sr2InNbO6", "space_group": "Fm-3m", "property": "effective masses", "method": {"name": "r²SCAN without spin–orbit coupling or phonons, as the bare bands' conductivity masses, averaged over each edge's carriers at 300 K", "program": "The DFT code and BoltzTraP2 26.3.1"}, "notes": ["The distance to the next band is the least at one k-point, among the states within 0.1 eV of the edge.", "The remaining notes are on the crystal's structure and ground state.", "In a wide-gap oxide of Ti, V, Nb, Ta, Mo or W, the gap in r²SCAN is typically 0 to 15% below the measured edge of absorption, by our tests."], "caution": "Some of these results are doubtful; see the notes after them.", "values": {"electron_mass_mₑ": 3.1, "electron_density_of_states_mass_mₑ": 12, "effective_density_of_conduction_states_at_300_K_per_cm3": 1e+21, "conduction_bottom_at": "X", "distance_to_the_next_conduction_band_eV": 0.0, "hole_mass_mₑ": 2.0, "hole_density_of_states_mass_mₑ": 5.9, "effective_density_of_valence_states_at_300_K_per_cm3": 3.6e+20, "valence_top_at": "Γ", "distance_to_the_next_valence_band_eV": 0.0}, "structure": {"cell": {"a": 8.175}, "sites": [["Sr", "8c", 0.25, 0.25, 0.25], ["In", "4a", 0, 0, 0], ["Nb", "4b", 0.5, 0.5, 0.5], ["O", "24e", 0.2589, 0, 0]], "relaxed_in": "r²SCAN", "starting_structure": "a calculated one from the Materials Project"}, "ground_state": {"method": "r²SCAN", "program": "dft", "energy_above_hull_meV_per_atom": 39, "magnetic_order": "none"}, "notes_on_the_results": {"notes": ["Three bands meet at the valence top, to within 5 meV.", "HSE06 puts the conduction bottom at Γ, so the electrons' masses may differ from these.", "The remaining notes are on the crystal's structure and ground state.", "The crystal lies 39 meV per atom above another structure of this formula, a measured one (COD 1528928) in space group P2_1/c."], "on_the_method": {"known_error": "We have no test on bands as narrow as its electrons', whose masses depend strongly on the functional, and whose real carriers often hop as small polarons, while in our tests the holes' masses of nine semiconductors were 13% off HSE06's."}}, "run_times": {"this_property": ["r²SCAN single point with band energies, 4 runs (10 atoms, 4×4×4 k-mesh): from 5 s (bands at 1 k-point) to 15 s (bands at 108 k-points) on 4 vCPUs (Intel Xeon), summing to 35 s.", "r²SCAN single point with band energies, 3 runs (10 atoms, 4×4×4 k-mesh): from 5 s (bands at 248 k-points) to 5 s (bands at 320 k-points) on 16 vCPUs, summing to 15 s.", "BoltzTraP2, band interpolation and Boltzmann transport (10 atoms, 8 bands, 366 irreducible k-points): 15 s on 4 vCPUs (Intel Xeon).", "Together these used 7.3 vCPU-minutes."]}}